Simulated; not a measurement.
{"material": "amorphous Al₀.₆Ga₀.₄O₁.₅ on 4H-SiC", "family": "amorphous insulators on GaN and silicon carbide", "design": {"channel": "4H-SiC", "host": "Al", "guest": "Ga", "share": 0.4, "nitrogen": 0}, "what": "one periodic stack of amorphous Al₀.₆Ga₀.₄O₁.₅ and 4H-SiC(0001), with two interfaces", "formula": "Al28Ga18C120H24O81Si120", "method": "Quenched from the melt with the learned potential PET-MAD, and partly relaxed in r²SCAN with the channel's inner planes held. The barriers use this stack's line-up, HSE06 edges for the channel, and dielectric-dependent PBE0 edges for the vibrating glass. The channel is two mirrored halves, whose backs are capped with hydrogen and face each other across a gap.", "check_against_measurements": {"summary": "Barriers for holes were compared with 18 photoemission values from three groups, mostly of simple oxides on GaN. A change of insulator within one group's values was 0.63 eV off, against 1.03 eV for predicting no change, but among the metal oxides alone it was hardly better than predicting no change. Barriers for electrons failed the same check (1.6 eV off, no better than no change), and oxynitrides, the interface's own dipole and the other properties are unchecked.", "properties": {"barrier for holes": {"bar": "missed, with an error in a change of 0.63 eV, where 0.5 was allowed and predicting no change gives 1.03", "least_change_taken_as_resolved": "0.65 eV"}}, "failed": {"barrier for electrons": "an error in a change of 1.63 eV, against a bar of 0.50 and 1.60 for predicting no change"}}, "known_limit": "Against 12 measured cases on GaN and SiC, ten of this method's conduction edges were within about 0.8 eV, as often high as low. MgO's was about 3 eV too low, and that of an oxide of Al and Ti 1.5 eV too high. So a change in the barrier for electrons between insulators was no better than predicting none.", "caveats": ["By our own rule, a cell is partly crystallised if its cations' strongest Bragg peak is over half a perfect crystal's. Glassy ones have 0.15 to 0.4 of it, and some lie between.", "The hybrid's gaps of these glasses can miss those of real films by about 2 eV either way. Silica's is 9.9 eV against a measured 8.9 (Afanas'ev and Stesmans, 2000), and MgO's barriers on GaN are 2.3 eV for holes and 0.1 for electrons, against a measured 1.2 and 2.8 (Supardan and colleagues, 2019)."], "against_photoemission": "This very pair wasn't compared. In the check's Al₂O₃ on 4H-SiC, the insulator's conduction edge over the channel's valence edge is 0.82 eV below one group's measured value, and the barrier for holes is 0.71 eV above one group's measured value. This design may miss by another amount.", "quench_ps": 14.1, "partly_crystallised": false, "strongest_bragg_peak_of_the_cations": 0.267, "barriers_ev": {"electrons": -0.194, "holes": 3.139}, "r2scan_gap_at_one_k_point_ev": 2.329, "largest_force_left_ev_angstrom": 0.049, "structure_from_learned_potential": {"lattice_angstrom": [[9.228, 5.328, 0.0], [-9.228, 5.328, 0.0], [0.0, 0.0, 44.532]], "sites_fractional": [["Si", 0.0061, 0.5083, 0.6147], ["Si", 0.1744, 0.8387, 0.6157], ["Si", 0.0057, 0.0093, 0.6158], ["Si", 0.1718, 0.3376, 0.6163], ["Si", 0.3361, 0.67, 0.6158], ["Si", 0.3352, 0.1713, 0.6154], ["Si", 0.5047, 0.5103, 0.6181], ["Si", 0.6751, 0.8387, 0.6147], ["Si", 0.5053, 0.0106, 0.6151], ["Si", 0.6764, 0.3422, 0.6159], ["Si", 0.8391, 0.6713, 0.6154], ["Si", 0.837, 0.1715, 0.6139], ["C", 0.172, 0.6722, 0.6007], ["C", 0.3371, 0.0059, 0.6009], ["C", 0.1707, 0.1728, 0.6009], ["C", 0.3374, 0.5038, 0.602], ["C", 0.5049, 0.839, 0.6028], ["C", 0.5051, 0.3407, 0.6037], ["C", 0.6706, 0.6702, 0.6016], ["C", 0.8383, 0.0053, 0.6005], ["C", 0.6718, 0.1737, 0.6007], ["C", 0.8394, 0.5062, 0.6005], ["C", 0.006, 0.8404, 0.6026], ["C", 0.0057, 0.3392, 0.602], ["Si", 0.1675, 0.6676, 0.5587], ["Si", 0.3337, 0.0009, 0.5588], ["Si", 0.1672, 0.1677, 0.5588], ["Si", 0.334, 0.5002, 0.5593], ["Si", 0.5006, 0.8342, 0.5594], ["Si", 0.5009, 0.3351, 0.5599], ["Si", 0.6668, 0.6666, 0.5591], ["Si", 0.8341, 0.0006, 0.5585], ["Si", 0.6673, 0.1679, 0.5586], ["Si", 0.8342, 0.5009, 0.5586], ["Si", 0.0011, 0.8347, 0.5594], ["Si", 0.0012, 0.3344, 0.559], ["C", 0.1667, 0.5, 0.5448], ["C", 0.3333, 0.8333, 0.5448], ["C", 0.1667, 1.0, 0.5448], ["C", 0.3333, 0.3333, 0.5448], ["C", 0.5, 0.6667, 0.5448], ["C", 0.5, 0.1667, 0.5448], ["C", 0.6667, 0.5, 0.5448], ["C", 0.8333, 0.8333, 0.5448], ["C", 0.6667, 1.0, 0.5448], ["C", 0.8333, 0.3333, 0.5448], ["C", 0.0, 0.6667, 0.5448], ["C", 0.0, 0.1667, 0.5448], ["Si", 0.1667, 0.5, 0.5023], ["Si", 0.3333, 0.8333, 0.5023], ["Si", 0.1667, 1.0, 0.5023], ["Si", 0.3333, 0.3333, 0.5023], ["Si", 0.5, 0.6667, 0.5023], ["Si", 0.5, 0.1667, 0.5023], ["Si", 0.6667, 0.5, 0.5023], ["Si", 0.8333, 0.8333, 0.5023], ["Si", 0.6667, 1.0, 0.5023], ["Si", 0.8333, 0.3333, 0.5023], ["Si", 0.0, 0.6667, 0.5023], ["Si", 0.0, 0.1667, 0.5023], ["C", 0.1667, 0.6667, 0.4881], ["C", 0.3333, 0.0, 0.4881], ["C", 0.1667, 0.1667, 0.4881], ["C", 0.3333, 0.5, 0.4881], ["C", 0.5, 0.8333, 0.4881], ["C", 0.5, 0.3333, 0.4881], ["C", 0.6667, 0.6667, 0.4881], ["C", 0.8333, 0.0, 0.4881], ["C", 0.6667, 0.1667, 0.4881], ["C", 0.8333, 0.5, 0.4881], ["C", 0.0, 0.8333, 0.4881], ["C", 0.0, 0.3333, 0.4881], ["Si", 0.1667, 0.6667, 0.4458], ["Si", 0.3333, 0.0, 0.4458], ["Si", 0.1667, 0.1667, 0.4458], ["Si", 0.3333, 0.5, 0.4458], ["Si", 0.5, 0.8333, 0.4458], ["Si", 0.5, 0.3333, 0.4458], ["Si", 0.6667, 0.6667, 0.4458], ["Si", 0.8333, 0.0, 0.4458], ["Si", 0.6667, 0.1667, 0.4458], ["Si", 0.8333, 0.5, 0.4458], ["Si", 0.0, 0.8333, 0.4458], ["Si", 0.0, 0.3333, 0.4458], ["C", 1.0, 0.5, 0.4318], ["C", 0.1667, 0.8333, 0.4318], ["C", 0.0, 0.0, 0.4318], ["C", 0.1667, 0.3333, 0.4318], ["C", 0.3333, 0.6667, 0.4318], ["C", 0.3333, 0.1667, 0.4318], ["C", 0.5, 0.5, 0.4318], ["C", 0.6667, 0.8333, 0.4318], ["C", 0.5, 1.0, 0.4318], ["C", 0.6667, 0.3333, 0.4318], ["C", 0.8333, 0.6667, 0.4318], ["C", 0.8333, 0.1667, 0.4318], ["Si", 1.0, 0.5, 0.3892], ["Si", 0.1667, 0.8333, 0.3892], ["Si", 0.0, 0.0, 0.3892], ["Si", 0.1667, 0.3333, 0.3892], ["Si", 0.3333, 0.6667, 0.3892], ["Si", 0.3333, 0.1667, 0.3892], ["Si", 0.5, 0.5, 0.3892], ["Si", 0.6667, 0.8333, 0.3892], ["Si", 0.5, 1.0, 0.3892], ["Si", 0.6667, 0.3333, 0.3892], ["Si", 0.8333, 0.6667, 0.3892], ["Si", 0.8333, 0.1667, 0.3892], ["C", 0.1667, 0.6667, 0.3751], ["C", 0.3333, 0.0, 0.3751], ["C", 0.1667, 0.1667, 0.3751], ["C", 0.3333, 0.5, 0.3751], ["C", 0.5, 0.8333, 0.3751], ["C", 0.5, 0.3333, 0.3751], ["C", 0.6667, 0.6667, 0.3751], ["C", 0.8333, 0.0, 0.3751], ["C", 0.6667, 0.1667, 0.3751], ["C", 0.8333, 0.5, 0.3751], ["C", 0.0, 0.8333, 0.3751], ["C", 0.0, 0.3333, 0.3751], ["H", 0.1667, 0.6667, 0.351], ["H", 0.3333, 0.0, 0.351], ["H", 0.1667, 0.1667, 0.351], ["H", 0.3333, 0.5, 0.351], ["H", 0.5, 0.8333, 0.351], ["H", 0.5, 0.3333, 0.351], ["H", 0.6667, 0.6667, 0.351], ["H", 0.8333, 0.0, 0.351], ["H", 0.6667, 0.1667, 0.351], ["H", 0.8333, 0.5, 0.351], ["H", 0.0, 0.8333, 0.351], ["H", 0.0, 0.3333, 0.351], ["Si", 0.9942, 0.4928, 0.9992], ["Si", 0.1628, 0.8303, 0.9989], ["Si", 0.9961, 0.9958, 0.0007], ["Si", 0.1628, 0.3332, 0.0006], ["Si", 0.3351, 0.6649, 0.9985], ["Si", 0.3231, 0.1627, 0.9972], ["Si", 0.4968, 0.4959, 0.0002], ["Si", 0.6652, 0.8291, 0.0022], ["Si", 0.4965, 0.9961, 0.9989], ["Si", 0.6634, 0.3302, 0.9994], ["Si", 0.8315, 0.6629, 0.0016], ["Si", 0.8308, 0.1622, 0.0001], ["C", 0.1655, 0.6622, 0.0121], ["C", 0.3303, 0.9987, 0.0126], ["C", 0.1609, 0.1649, 0.014], ["C", 0.3316, 0.4984, 0.0138], ["C", 0.4977, 0.8299, 0.0144], ["C", 0.4943, 0.3283, 0.013], ["C", 0.6638, 0.6618, 0.0147], ["C", 0.8305, 0.9963, 0.0147], ["C", 0.6639, 0.1631, 0.0134], ["C", 0.8316, 0.4968, 0.0145], ["C", 0.9977, 0.8309, 0.0147], ["C", 0.9961, 0.3299, 0.0146], ["Si", 0.1667, 0.6659, 0.0556], ["Si", 0.333, 0.0003, 0.0555], ["Si", 0.1659, 0.1664, 0.0563], ["Si", 0.333, 0.5, 0.0564], ["Si", 0.499, 0.8326, 0.0566], ["Si", 0.4985, 0.3318, 0.0558], ["Si", 0.666, 0.6655, 0.057], ["Si", 0.8331, 0.9998, 0.0569], ["Si", 0.666, 0.166, 0.056], ["Si", 0.8333, 0.4993, 0.0566], ["Si", 0.0001, 0.8332, 0.0567], ["Si", 0.9992, 0.3328, 0.0566], ["C", 0.1667, 0.5, 0.0706], ["C", 0.3333, 0.8333, 0.0706], ["C", 0.1667, 1.0, 0.0706], ["C", 0.3333, 0.3333, 0.0706], ["C", 0.5, 0.6667, 0.0706], ["C", 0.5, 0.1667, 0.0706], ["C", 0.6667, 0.5, 0.0706], ["C", 0.8333, 0.8333, 0.0706], ["C", 0.6667, 1.0, 0.0706], ["C", 0.8333, 0.3333, 0.0706], ["C", 0.0, 0.6667, 0.0706], ["C", 0.0, 0.1667, 0.0706], ["Si", 0.1667, 0.5, 0.1131], ["Si", 0.3333, 0.8333, 0.1131], ["Si", 0.1667, 1.0, 0.1131], ["Si", 0.3333, 0.3333, 0.1131], ["Si", 0.5, 0.6667, 0.1131], ["Si", 0.5, 0.1667, 0.1131], ["Si", 0.6667, 0.5, 0.1131], ["Si", 0.8333, 0.8333, 0.1131], ["Si", 0.6667, 1.0, 0.1131], ["Si", 0.8333, 0.3333, 0.1131], ["Si", 0.0, 0.6667, 0.1131], ["Si", 0.0, 0.1667, 0.1131], ["C", 0.1667, 0.6667, 0.1272], ["C", 0.3333, 0.0, 0.1272], ["C", 0.1667, 0.1667, 0.1272], ["C", 0.3333, 0.5, 0.1272], ["C", 0.5, 0.8333, 0.1272], ["C", 0.5, 0.3333, 0.1272], ["C", 0.6667, 0.6667, 0.1272], ["C", 0.8333, 0.0, 0.1272], ["C", 0.6667, 0.1667, 0.1272], ["C", 0.8333, 0.5, 0.1272], ["C", 0.0, 0.8333, 0.1272], ["C", 0.0, 0.3333, 0.1272], ["Si", 0.1667, 0.6667, 0.1696], ["Si", 0.3333, 0.0, 0.1696], ["Si", 0.1667, 0.1667, 0.1696], ["Si", 0.3333, 0.5, 0.1696], ["Si", 0.5, 0.8333, 0.1696], ["Si", 0.5, 0.3333, 0.1696], ["Si", 0.6667, 0.6667, 0.1696], ["Si", 0.8333, 0.0, 0.1696], ["Si", 0.6667, 0.1667, 0.1696], ["Si", 0.8333, 0.5, 0.1696], ["Si", 0.0, 0.8333, 0.1696], ["Si", 0.0, 0.3333, 0.1696], ["C", 1.0, 0.5, 0.1836], ["C", 0.1667, 0.8333, 0.1836], ["C", 0.0, 0.0, 0.1836], ["C", 0.1667, 0.3333, 0.1836], ["C", 0.3333, 0.6667, 0.1836], ["C", 0.3333, 0.1667, 0.1836], ["C", 0.5, 0.5, 0.1836], ["C", 0.6667, 0.8333, 0.1836], ["C", 0.5, 1.0, 0.1836], ["C", 0.6667, 0.3333, 0.1836], ["C", 0.8333, 0.6667, 0.1836], ["C", 0.8333, 0.1667, 0.1836], ["Si", 1.0, 0.5, 0.2262], ["Si", 0.1667, 0.8333, 0.2262], ["Si", 0.0, 0.0, 0.2262], ["Si", 0.1667, 0.3333, 0.2262], ["Si", 0.3333, 0.6667, 0.2262], ["Si", 0.3333, 0.1667, 0.2262], ["Si", 0.5, 0.5, 0.2262], ["Si", 0.6667, 0.8333, 0.2262], ["Si", 0.5, 1.0, 0.2262], ["Si", 0.6667, 0.3333, 0.2262], ["Si", 0.8333, 0.6667, 0.2262], ["Si", 0.8333, 0.1667, 0.2262], ["C", 0.1667, 0.6667, 0.2403], ["C", 0.3333, 0.0, 0.2403], ["C", 0.1667, 0.1667, 0.2403], ["C", 0.3333, 0.5, 0.2403], ["C", 0.5, 0.8333, 0.2403], ["C", 0.5, 0.3333, 0.2403], ["C", 0.6667, 0.6667, 0.2403], ["C", 0.8333, 0.0, 0.2403], ["C", 0.6667, 0.1667, 0.2403], ["C", 0.8333, 0.5, 0.2403], ["C", 0.0, 0.8333, 0.2403], ["C", 0.0, 0.3333, 0.2403], ["H", 0.1667, 0.6667, 0.2644], ["H", 0.3333, 0.0, 0.2644], ["H", 0.1667, 0.1667, 0.2644], ["H", 0.3333, 0.5, 0.2644], ["H", 0.5, 0.8333, 0.2644], ["H", 0.5, 0.3333, 0.2644], ["H", 0.6667, 0.6667, 0.2644], ["H", 0.8333, 0.0, 0.2644], ["H", 0.6667, 0.1667, 0.2644], ["H", 0.8333, 0.5, 0.2644], ["H", 0.0, 0.8333, 0.2644], ["H", 0.0, 0.3333, 0.2644], ["O", 0.6824, 0.2516, 0.7636], ["O", 0.3208, 0.3648, 0.7049], ["O", 0.291, 0.1609, 0.9618], ["O", 0.1177, 0.8364, 0.7541], ["O", 0.4873, 0.9652, 0.8645], ["O", 0.3225, 0.4703, 0.8601], ["Al", 0.0863, 0.5862, 0.8955], ["Ga", 0.8103, 0.4518, 0.9377], ["O", 0.6664, 0.8276, 0.9644], ["Al", 0.2624, 0.391, 0.8189], ["Al", 0.3028, 0.8571, 0.8544], ["O", 0.9989, 0.1725, 0.6982], ["Al", 0.8004, 0.6509, 0.8264], ["O", 0.2021, 0.5269, 0.8161], ["O", 0.8903, 0.3554, 0.8077], ["O", 0.013, 0.524, 0.6518], ["Al", 0.1697, 0.3314, 0.8839], ["O", 0.1416, 0.4598, 0.9119], ["O", 0.2023, 0.0443, 0.699], ["O", 0.9877, 0.9854, 0.9632], ["Al", 0.5393, 0.5975, 0.7833], ["O", 0.9586, 0.6598, 0.8103], ["O", 0.3682, 0.182, 0.7525], ["Al", 0.0696, 0.6597, 0.7393], ["O", 0.4795, 0.1575, 0.816], ["O", 0.129, 0.0009, 0.8012], ["O", 0.82, 0.801, 0.9187], ["O", 0.6878, 0.0232, 0.6955], ["O", 0.6471, 0.934, 0.9164], ["Al", 0.1924, 0.6874, 0.6772], ["O", 0.1458, 0.8224, 0.9631], ["Ga", 0.5973, 0.1094, 0.8368], ["O", 0.9778, 0.6502, 0.9146], ["O", 0.3133, 0.1595, 0.6521], ["O", 0.5994, 0.7878, 0.8555], ["Al", 0.177, 0.1781, 0.6768], ["O", 0.0594, 0.0716, 0.751], ["Ga", 0.0226, 0.359, 0.6867], ["O", 0.6669, 0.3363, 0.9635], ["O", 0.8362, 0.6604, 0.6518], ["O", 0.5096, 0.0402, 0.6512], ["Ga", 0.3801, 0.3642, 0.7434], ["O", 0.276, 0.8158, 0.8139], ["Al", 0.0293, 0.4646, 0.8319], ["Al", 0.8624, 0.526, 0.6759], ["O", 0.6718, 0.2826, 0.8585], ["O", 0.5247, 0.974, 0.7451], ["O", 0.3687, 0.3043, 0.8312], ["Al", 0.0726, 0.9588, 0.8737], ["O", 0.1911, 0.5253, 0.6965], ["Ga", 0.6821, 0.1895, 0.6775], ["O", 0.1772, 0.3328, 0.6541], ["Al", 0.9992, 0.0688, 0.789], ["O", 0.7053, 0.7145, 0.8028], ["Al", 0.6644, 0.852, 0.8166], ["Al", 0.9107, 0.038, 0.7277], ["O", 0.1922, 0.6395, 0.7607], ["Al", 0.9907, 0.3163, 0.9393], ["Ga", 0.1893, 0.0194, 0.7392], ["Al", 0.2972, 0.6805, 0.7924], ["O", 0.8482, 0.158, 0.9634], ["O", 0.4853, 0.7259, 0.793], ["Al", 0.3592, 0.5363, 0.6819], ["O", 0.4964, 0.9744, 0.9629], ["Al", 0.5188, 0.8412, 0.946], ["O", 0.7054, 0.3548, 0.6523], ["Ga", 0.684, 0.7012, 0.6807], ["O", 0.5805, 0.5268, 0.7508], ["Al", 0.5038, 0.5997, 0.8712], ["Ga", 0.8261, 0.6547, 0.8899], ["Ga", 0.291, 0.1112, 0.8243], ["Ga", 0.003, 0.8167, 0.9397], ["Al", 0.1644, 0.1435, 0.9336], ["O", 0.4951, 0.5089, 0.963], ["O", 0.2374, 0.7195, 0.879], ["O", 0.0064, 0.0354, 0.6525], ["Ga", 0.5163, 0.1482, 0.7397], ["O", 0.2759, 0.3114, 0.913], ["O", 0.0206, 0.3233, 0.8589], ["O", 0.5134, 0.7019, 0.7009], ["O", 0.3435, 0.8474, 0.6973], ["Ga", 0.684, 0.0769, 0.7708], ["O", 0.0322, 0.6515, 0.7006], ["Al", 0.7398, 0.5538, 0.7359], ["O", 0.5172, 0.1672, 0.6995], ["O", 0.1964, 0.8375, 0.6522], ["Ga", 0.3294, 0.4845, 0.9362], ["O", 0.851, 0.3555, 0.6959], ["O", 0.916, 0.7864, 0.8594], ["O", 0.8562, 0.3303, 0.914], ["O", 0.0896, 0.231, 0.8105], ["O", 0.1617, 0.3522, 0.9635], ["O", 0.8336, 0.1639, 0.6509], ["O", 0.363, 0.6712, 0.9604], ["O", 0.8773, 0.5454, 0.754], ["Ga", 0.8354, 0.9913, 0.9368], ["O", 0.11, 0.9751, 0.9126], ["Al", 0.9535, 0.1423, 0.8429], ["O", 0.8637, 0.9849, 0.8188], ["Al", 0.8386, 0.3069, 0.8748], ["O", 0.6964, 0.5076, 0.9144], ["O", 0.3231, 0.6572, 0.6524], ["O", 0.6426, 0.5543, 0.8567], ["O", 0.7787, 0.1072, 0.8636], ["O", 0.827, 0.6611, 0.9645], ["Al", 0.6294, 0.9404, 0.878], ["Al", 0.8348, 0.0131, 0.6726], ["Al", 0.5164, 0.8753, 0.7088], ["O", 0.8305, 0.8869, 0.7032], ["O", 0.082, 0.1259, 0.8657], ["O", 0.7051, 0.8478, 0.6515], ["O", 0.6342, 0.0042, 0.8089], ["O", 0.4977, 0.6209, 0.9114], ["O", 0.5047, 0.5397, 0.6551], ["O", 0.8375, 0.0571, 0.7617], ["Al", 0.8023, 0.4175, 0.7855], ["O", 0.9996, 0.1614, 0.9209], ["O", 0.7322, 0.5636, 0.6987], ["Ga", 0.3446, 0.0136, 0.6769], ["O", 0.9747, 0.4638, 0.9624], ["Ga", 0.6563, 0.6336, 0.9382], ["Ga", 0.5659, 0.3555, 0.8369], ["Ga", 0.115, 0.8194, 0.7965], ["O", 0.6915, 0.4674, 0.8065], ["O", 0.3614, 0.4383, 0.7818], ["O", 0.9544, 0.5049, 0.8648], ["O", 0.2287, 0.9743, 0.8555]]}, "structure_after_r2scan": {"lattice_angstrom": [[9.228, 5.328, 0.0], [-9.228, 5.328, 0.0], [0.0, 0.0, 44.532]], "sites_fractional": [["Si", 0.0044, 0.5071, 0.6146], ["Si", 0.1727, 0.8366, 0.6155], ["Si", 0.0042, 0.0076, 0.6158], ["Si", 0.1707, 0.3359, 0.6162], ["Si", 0.3342, 0.6678, 0.6157], ["Si", 0.3337, 0.1691, 0.6154], ["Si", 0.5029, 0.508, 0.6177], ["Si", 0.6733, 0.8369, 0.6146], ["Si", 0.5036, 0.0085, 0.615], ["Si", 0.6746, 0.34, 0.6158], ["Si", 0.8364, 0.6694, 0.6154], ["Si", 0.8353, 0.1694, 0.614], ["C", 0.1707, 0.6705, 0.6006], ["C", 0.3357, 0.0041, 0.6009], ["C", 0.1696, 0.1711, 0.601], ["C", 0.3358, 0.5023, 0.6019], ["C", 0.5033, 0.8373, 0.6029], ["C", 0.5037, 0.3387, 0.6037], ["C", 0.6691, 0.6688, 0.6015], ["C", 0.8369, 0.0038, 0.6005], ["C", 0.6705, 0.1719, 0.6007], ["C", 0.8376, 0.5049, 0.6006], ["C", 0.0041, 0.8385, 0.6028], ["C", 0.004, 0.3377, 0.6023], ["Si", 0.1673, 0.6673, 0.5587], ["Si", 0.3334, 0.0006, 0.5588], ["Si", 0.167, 0.1674, 0.5589], ["Si", 0.3337, 0.4999, 0.5593], ["Si", 0.5004, 0.8339, 0.5594], ["Si", 0.5006, 0.3346, 0.5598], ["Si", 0.6666, 0.6663, 0.5591], ["Si", 0.834, 0.0004, 0.5585], ["Si", 0.6672, 0.1676, 0.5587], ["Si", 0.8339, 0.5007, 0.5587], ["Si", 0.0008, 0.8343, 0.5595], ["Si", 0.001, 0.3342, 0.5591], ["C", 0.1667, 0.5, 0.5448], ["C", 0.3333, 0.8333, 0.5448], ["C", 0.1667, 1.0, 0.5448], ["C", 0.3333, 0.3333, 0.5448], ["C", 0.5, 0.6667, 0.5448], ["C", 0.5, 0.1667, 0.5448], ["C", 0.6667, 0.5, 0.5448], ["C", 0.8333, 0.8333, 0.5448], ["C", 0.6667, 1.0, 0.5448], ["C", 0.8333, 0.3333, 0.5448], ["C", 0.0, 0.6667, 0.5448], ["C", 0.0, 0.1667, 0.5448], ["Si", 0.1667, 0.5, 0.5023], ["Si", 0.3333, 0.8333, 0.5023], ["Si", 0.1667, 1.0, 0.5023], ["Si", 0.3333, 0.3333, 0.5023], ["Si", 0.5, 0.6667, 0.5023], ["Si", 0.5, 0.1667, 0.5023], ["Si", 0.6667, 0.5, 0.5023], ["Si", 0.8333, 0.8333, 0.5023], ["Si", 0.6667, 1.0, 0.5023], ["Si", 0.8333, 0.3333, 0.5023], ["Si", 0.0, 0.6667, 0.5023], ["Si", 0.0, 0.1667, 0.5023], ["C", 0.1667, 0.6667, 0.4881], ["C", 0.3333, 0.0, 0.4881], ["C", 0.1667, 0.1667, 0.4881], ["C", 0.3333, 0.5, 0.4881], ["C", 0.5, 0.8333, 0.4881], ["C", 0.5, 0.3333, 0.4881], ["C", 0.6667, 0.6667, 0.4881], ["C", 0.8333, 0.0, 0.4881], ["C", 0.6667, 0.1667, 0.4881], ["C", 0.8333, 0.5, 0.4881], ["C", 0.0, 0.8333, 0.4881], ["C", 0.0, 0.3333, 0.4881], ["Si", 0.1667, 0.6667, 0.4458], ["Si", 0.3333, 0.0, 0.4458], ["Si", 0.1667, 0.1667, 0.4458], ["Si", 0.3333, 0.5, 0.4458], ["Si", 0.5, 0.8333, 0.4458], ["Si", 0.5, 0.3333, 0.4458], ["Si", 0.6667, 0.6667, 0.4458], ["Si", 0.8333, 0.0, 0.4458], ["Si", 0.6667, 0.1667, 0.4458], ["Si", 0.8333, 0.5, 0.4458], ["Si", 0.0, 0.8333, 0.4458], ["Si", 0.0, 0.3333, 0.4458], ["C", 1.0, 0.5, 0.4318], ["C", 0.1667, 0.8333, 0.4318], ["C", 0.0, 0.0, 0.4318], ["C", 0.1667, 0.3333, 0.4318], ["C", 0.3333, 0.6667, 0.4318], ["C", 0.3333, 0.1667, 0.4318], ["C", 0.5, 0.5, 0.4318], ["C", 0.6667, 0.8333, 0.4318], ["C", 0.5, 1.0, 0.4318], ["C", 0.6667, 0.3333, 0.4318], ["C", 0.8333, 0.6667, 0.4318], ["C", 0.8333, 0.1667, 0.4318], ["Si", 1.0, 0.5, 0.3892], ["Si", 0.1667, 0.8333, 0.3892], ["Si", 0.0, 0.0, 0.3892], ["Si", 0.1667, 0.3333, 0.3892], ["Si", 0.3333, 0.6667, 0.3892], ["Si", 0.3333, 0.1667, 0.3892], ["Si", 0.5, 0.5, 0.3892], ["Si", 0.6667, 0.8333, 0.3892], ["Si", 0.5, 1.0, 0.3892], ["Si", 0.6667, 0.3333, 0.3892], ["Si", 0.8333, 0.6667, 0.3892], ["Si", 0.8333, 0.1667, 0.3892], ["C", 0.1667, 0.6667, 0.3751], ["C", 0.3333, 0.0, 0.3751], ["C", 0.1667, 0.1667, 0.3751], ["C", 0.3333, 0.5, 0.3751], ["C", 0.5, 0.8333, 0.3751], ["C", 0.5, 0.3333, 0.3751], ["C", 0.6667, 0.6667, 0.3751], ["C", 0.8333, 0.0, 0.3751], ["C", 0.6667, 0.1667, 0.3751], ["C", 0.8333, 0.5, 0.3751], ["C", 0.0, 0.8333, 0.3751], ["C", 0.0, 0.3333, 0.3751], ["H", 0.1667, 0.6667, 0.351], ["H", 0.3333, 0.0, 0.351], ["H", 0.1667, 0.1667, 0.351], ["H", 0.3333, 0.5, 0.351], ["H", 0.5, 0.8333, 0.351], ["H", 0.5, 0.3333, 0.351], ["H", 0.6667, 0.6667, 0.351], ["H", 0.8333, 0.0, 0.351], ["H", 0.6667, 0.1667, 0.351], ["H", 0.8333, 0.5, 0.351], ["H", 0.0, 0.8333, 0.351], ["H", 0.0, 0.3333, 0.351], ["Si", 0.9927, 0.4909, 0.9992], ["Si", 0.1616, 0.8282, 0.9989], ["Si", 0.9957, 0.9947, 0.0008], ["Si", 0.1618, 0.3317, 0.0007], ["Si", 0.3337, 0.6633, 0.9985], ["Si", 0.3222, 0.1608, 0.9975], ["Si", 0.4956, 0.4943, 0.0003], ["Si", 0.6646, 0.8286, 0.0024], ["Si", 0.4956, 0.9954, 0.9993], ["Si", 0.6618, 0.3286, 0.9996], ["Si", 0.8301, 0.6614, 0.0015], ["Si", 0.8299, 0.1608, 0.0003], ["C", 0.1642, 0.6606, 0.0119], ["C", 0.3291, 0.997, 0.0127], ["C", 0.1603, 0.1638, 0.014], ["C", 0.3307, 0.497, 0.0137], ["C", 0.4969, 0.8288, 0.0144], ["C", 0.4933, 0.3269, 0.013], ["C", 0.6628, 0.6609, 0.0145], ["C", 0.8302, 0.9953, 0.0147], ["C", 0.6633, 0.1623, 0.0135], ["C", 0.8305, 0.4957, 0.0143], ["C", 0.9968, 0.8295, 0.0145], ["C", 0.9954, 0.3286, 0.0146], ["Si", 0.1665, 0.6654, 0.0556], ["Si", 0.3327, 0.9999, 0.0556], ["Si", 0.1656, 0.1661, 0.0563], ["Si", 0.3328, 0.4997, 0.0564], ["Si", 0.4989, 0.8323, 0.0566], ["Si", 0.4982, 0.3315, 0.0559], ["Si", 0.6659, 0.6653, 0.0569], ["Si", 0.833, 0.9995, 0.0569], ["Si", 0.6659, 0.1659, 0.0561], ["Si", 0.8332, 0.4992, 0.0565], ["Si", 0.9998, 0.8329, 0.0566], ["Si", 0.999, 0.3325, 0.0566], ["C", 0.1667, 0.5, 0.0706], ["C", 0.3333, 0.8333, 0.0706], ["C", 0.1667, 1.0, 0.0706], ["C", 0.3333, 0.3333, 0.0706], ["C", 0.5, 0.6667, 0.0706], ["C", 0.5, 0.1667, 0.0706], ["C", 0.6667, 0.5, 0.0706], ["C", 0.8333, 0.8333, 0.0706], ["C", 0.6667, 1.0, 0.0706], ["C", 0.8333, 0.3333, 0.0706], ["C", 0.0, 0.6667, 0.0706], ["C", 0.0, 0.1667, 0.0706], ["Si", 0.1667, 0.5, 0.1131], ["Si", 0.3333, 0.8333, 0.1131], ["Si", 0.1667, 1.0, 0.1131], ["Si", 0.3333, 0.3333, 0.1131], ["Si", 0.5, 0.6667, 0.1131], ["Si", 0.5, 0.1667, 0.1131], ["Si", 0.6667, 0.5, 0.1131], ["Si", 0.8333, 0.8333, 0.1131], ["Si", 0.6667, 1.0, 0.1131], ["Si", 0.8333, 0.3333, 0.1131], ["Si", 0.0, 0.6667, 0.1131], ["Si", 0.0, 0.1667, 0.1131], ["C", 0.1667, 0.6667, 0.1272], ["C", 0.3333, 0.0, 0.1272], ["C", 0.1667, 0.1667, 0.1272], ["C", 0.3333, 0.5, 0.1272], ["C", 0.5, 0.8333, 0.1272], ["C", 0.5, 0.3333, 0.1272], ["C", 0.6667, 0.6667, 0.1272], ["C", 0.8333, 0.0, 0.1272], ["C", 0.6667, 0.1667, 0.1272], ["C", 0.8333, 0.5, 0.1272], ["C", 0.0, 0.8333, 0.1272], ["C", 0.0, 0.3333, 0.1272], ["Si", 0.1667, 0.6667, 0.1696], ["Si", 0.3333, 0.0, 0.1696], ["Si", 0.1667, 0.1667, 0.1696], ["Si", 0.3333, 0.5, 0.1696], ["Si", 0.5, 0.8333, 0.1696], ["Si", 0.5, 0.3333, 0.1696], ["Si", 0.6667, 0.6667, 0.1696], ["Si", 0.8333, 0.0, 0.1696], ["Si", 0.6667, 0.1667, 0.1696], ["Si", 0.8333, 0.5, 0.1696], ["Si", 0.0, 0.8333, 0.1696], ["Si", 0.0, 0.3333, 0.1696], ["C", 1.0, 0.5, 0.1836], ["C", 0.1667, 0.8333, 0.1836], ["C", 0.0, 0.0, 0.1836], ["C", 0.1667, 0.3333, 0.1836], ["C", 0.3333, 0.6667, 0.1836], ["C", 0.3333, 0.1667, 0.1836], ["C", 0.5, 0.5, 0.1836], ["C", 0.6667, 0.8333, 0.1836], ["C", 0.5, 1.0, 0.1836], ["C", 0.6667, 0.3333, 0.1836], ["C", 0.8333, 0.6667, 0.1836], ["C", 0.8333, 0.1667, 0.1836], ["Si", 1.0, 0.5, 0.2262], ["Si", 0.1667, 0.8333, 0.2262], ["Si", 0.0, 0.0, 0.2262], ["Si", 0.1667, 0.3333, 0.2262], ["Si", 0.3333, 0.6667, 0.2262], ["Si", 0.3333, 0.1667, 0.2262], ["Si", 0.5, 0.5, 0.2262], ["Si", 0.6667, 0.8333, 0.2262], ["Si", 0.5, 1.0, 0.2262], ["Si", 0.6667, 0.3333, 0.2262], ["Si", 0.8333, 0.6667, 0.2262], ["Si", 0.8333, 0.1667, 0.2262], ["C", 0.1667, 0.6667, 0.2403], ["C", 0.3333, 0.0, 0.2403], ["C", 0.1667, 0.1667, 0.2403], ["C", 0.3333, 0.5, 0.2403], ["C", 0.5, 0.8333, 0.2403], ["C", 0.5, 0.3333, 0.2403], ["C", 0.6667, 0.6667, 0.2403], ["C", 0.8333, 0.0, 0.2403], ["C", 0.6667, 0.1667, 0.2403], ["C", 0.8333, 0.5, 0.2403], ["C", 0.0, 0.8333, 0.2403], ["C", 0.0, 0.3333, 0.2403], ["H", 0.1667, 0.6667, 0.2644], ["H", 0.3333, 0.0, 0.2644], ["H", 0.1667, 0.1667, 0.2644], ["H", 0.3333, 0.5, 0.2644], ["H", 0.5, 0.8333, 0.2644], ["H", 0.5, 0.3333, 0.2644], ["H", 0.6667, 0.6667, 0.2644], ["H", 0.8333, 0.0, 0.2644], ["H", 0.6667, 0.1667, 0.2644], ["H", 0.8333, 0.5, 0.2644], ["H", 0.0, 0.8333, 0.2644], ["H", 0.0, 0.3333, 0.2644], ["O", 0.6767, 0.2372, 0.7636], ["O", 0.3124, 0.352, 0.7044], ["O", 0.2885, 0.1563, 0.9621], ["O", 0.1057, 0.8232, 0.7537], ["O", 0.4801, 0.9504, 0.8634], ["O", 0.3127, 0.4524, 0.8599], ["Al", 0.0801, 0.5747, 0.8953], ["Ga", 0.8052, 0.4418, 0.9376], ["O", 0.6662, 0.8292, 0.9645], ["Al", 0.253, 0.3755, 0.8188], ["Al", 0.2953, 0.845, 0.8539], ["O", 0.9942, 0.1664, 0.6985], ["Al", 0.7886, 0.6349, 0.8257], ["O", 0.1927, 0.512, 0.8162], ["O", 0.8811, 0.3401, 0.8082], ["O", 0.0104, 0.5249, 0.6516], ["Al", 0.1586, 0.3142, 0.8845], ["O", 0.135, 0.4492, 0.9117], ["O", 0.1971, 0.0365, 0.6986], ["O", 0.9879, 0.9847, 0.9628], ["Al", 0.5272, 0.5831, 0.7823], ["O", 0.9478, 0.6468, 0.8099], ["O", 0.3606, 0.1672, 0.7522], ["Al", 0.0591, 0.6469, 0.739], ["O", 0.4734, 0.1432, 0.8159], ["O", 0.1207, 0.987, 0.8011], ["O", 0.8136, 0.7926, 0.9183], ["O", 0.6826, 0.0159, 0.6953], ["O", 0.6383, 0.9241, 0.9162], ["Al", 0.186, 0.6806, 0.6767], ["O", 0.1435, 0.8178, 0.963], ["Ga", 0.5932, 0.0964, 0.8363], ["O", 0.9745, 0.6417, 0.9145], ["O", 0.3114, 0.1551, 0.6522], ["O", 0.5907, 0.7721, 0.8552], ["Al", 0.1771, 0.1753, 0.6767], ["O", 0.0566, 0.0641, 0.7509], ["Ga", 0.0177, 0.3512, 0.6875], ["O", 0.6623, 0.3333, 0.9637], ["O", 0.829, 0.6557, 0.652], ["O", 0.507, 0.0369, 0.6512], ["Ga", 0.3681, 0.3473, 0.7431], ["O", 0.2657, 0.8018, 0.8137], ["Al", 0.0207, 0.4486, 0.8322], ["Al", 0.8575, 0.5196, 0.6755], ["O", 0.6652, 0.2687, 0.8583], ["O", 0.5182, 0.9612, 0.7446], ["O", 0.3611, 0.2899, 0.8301], ["Al", 0.0668, 0.9477, 0.8737], ["O", 0.1861, 0.518, 0.6964], ["Ga", 0.678, 0.1829, 0.6771], ["O", 0.1783, 0.3311, 0.6541], ["Al", 0.9914, 0.0551, 0.789], ["O", 0.6933, 0.6982, 0.8021], ["Al", 0.6558, 0.8367, 0.8164], ["Al", 0.908, 0.0296, 0.7276], ["O", 0.1782, 0.6255, 0.7613], ["Al", 0.9875, 0.3104, 0.9396], ["Ga", 0.1815, 0.0061, 0.7385], ["Al", 0.2864, 0.6659, 0.7925], ["O", 0.8466, 0.1545, 0.9635], ["O", 0.4736, 0.7105, 0.7927], ["Al", 0.3532, 0.5284, 0.681], ["O", 0.4958, 0.9747, 0.9633], ["Al", 0.5155, 0.84, 0.9469], ["O", 0.7038, 0.3507, 0.6523], ["Ga", 0.6818, 0.6935, 0.6797], ["O", 0.5689, 0.509, 0.7504], ["Al", 0.4948, 0.5829, 0.8707], ["Ga", 0.8242, 0.6475, 0.8901], ["Ga", 0.2848, 0.0968, 0.8236], ["Ga", 0.9986, 0.8079, 0.94], ["Al", 0.1575, 0.1314, 0.9344], ["O", 0.4931, 0.5051, 0.9629], ["O", 0.2304, 0.7071, 0.8785], ["O", 0.0043, 0.0341, 0.6525], ["Ga", 0.5109, 0.136, 0.7396], ["O", 0.2683, 0.2989, 0.9133], ["O", 0.0104, 0.3076, 0.8592], ["O", 0.5086, 0.6934, 0.7005], ["O", 0.3384, 0.8404, 0.6971], ["Ga", 0.6768, 0.0613, 0.7703], ["O", 0.0263, 0.6442, 0.7005], ["Al", 0.7278, 0.5345, 0.7356], ["O", 0.5141, 0.1612, 0.6997], ["O", 0.1939, 0.8335, 0.6521], ["Ga", 0.3258, 0.4737, 0.9362], ["O", 0.8471, 0.349, 0.6959], ["O", 0.9094, 0.7753, 0.8593], ["O", 0.8499, 0.3199, 0.9142], ["O", 0.0795, 0.2166, 0.8106], ["O", 0.1591, 0.3491, 0.9634], ["O", 0.8299, 0.1591, 0.6511], ["O", 0.3622, 0.6698, 0.9604], ["O", 0.8672, 0.5293, 0.7537], ["Ga", 0.8296, 0.986, 0.9374], ["O", 0.1042, 0.9649, 0.9126], ["Al", 0.9444, 0.1269, 0.8428], ["O", 0.8553, 0.9693, 0.8186], ["Al", 0.8308, 0.2934, 0.8751], ["O", 0.6929, 0.4996, 0.9141], ["O", 0.3177, 0.6509, 0.6523], ["O", 0.6337, 0.5399, 0.8558], ["O", 0.7699, 0.0914, 0.8634], ["O", 0.8247, 0.6589, 0.9642], ["Al", 0.6197, 0.9245, 0.8777], ["Al", 0.8315, 0.0077, 0.6725], ["Al", 0.5113, 0.866, 0.708], ["O", 0.8277, 0.8805, 0.7028], ["O", 0.074, 0.1132, 0.8658], ["O", 0.7029, 0.844, 0.6513], ["O", 0.6258, 0.9882, 0.8083], ["O", 0.4908, 0.6056, 0.9106], ["O", 0.501, 0.5346, 0.6548], ["O", 0.8312, 0.0418, 0.7617], ["Al", 0.7955, 0.4029, 0.7854], ["O", 0.9941, 0.1544, 0.9206], ["O", 0.7267, 0.5543, 0.6987], ["Ga", 0.3405, 0.0075, 0.6764], ["O", 0.9704, 0.4584, 0.9623], ["Ga", 0.6518, 0.6251, 0.9377], ["Ga", 0.5586, 0.3411, 0.8365], ["Ga", 0.1047, 0.805, 0.7961], ["O", 0.6839, 0.4516, 0.8061], ["O", 0.3494, 0.4241, 0.7813], ["O", 0.9479, 0.4923, 0.8648], ["O", 0.222, 0.9626, 0.8554]]}, "definitions": "The barrier for holes is the channel's valence edge less the insulator's, and that for electrons is the insulator's conduction edge less the channel's. By our own rule, the glass's valence edge passes over one filled level for every 20 anions, which in oxides usually puts it 0.2 to 0.7 eV under the highest, and with nitrogen can put it further. Its conduction edge passes over up to as many empty levels that are spread over fewer than ten atoms.", "run_times": ["r²SCAN and HSE06 on the channel's crystal (8 atoms): 8 s on 16 vCPUs (Intel Xeon).", "melt, quench and vibrations of the glass with PET-MAD, 6 runs (125 atoms): 2,132 to 4,314 s each on 4 vCPUs (AMD EPYC).", "r²SCAN relaxation of the glass in the DFT code, 6 runs (125 atoms): 94 to 353 s each on 16 vCPUs (AMD EPYC, Intel Xeon).", "levels of the glass in the DFT code, once with HSE06 and twice with dielectric-dependent PBE0, 6 runs (125 atoms): 272 to 484 s each on 16 vCPUs (AMD EPYC, Intel Xeon).", "melt and quench of the insulator on the channel with PET-MAD, 10 runs (295 atoms): 726 to 2,389 s each on 16 vCPUs (AMD EPYC, Intel Xeon).", "r²SCAN relaxation of the stack in the DFT code, 10 runs (391 atoms): 190 to 354 s each on 16 vCPUs (Intel Xeon)."]}